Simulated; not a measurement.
{"material": "amorphous SiO₂/largely crystalline HfO₂ with an oxide layer of 75% Ta and 25% Mg", "family": "dipole layers between amorphous silica and largely crystalline hafnia", "design": {"dopant": "Mg", "codopant": "Ta", "share": 75}, "added_cations_1e14_per_cm2": {"Mg": 1.81, "Ta": 5.44}, "method": "Learned potentials made this structure. NEP89 quenched the two films, and PET-MAD relaxed them, and then, with every mass set to 25 u, melted the middle of the stack at 5000 K, held it at 3200 K for 4.5 ps, cooled it to 1400 K in 9 ps and then to 100 K, and relaxed it. r²SCAN at 500 eV (PAW, Γ point, dipole correction) then relaxed it for up to 12 steps, towards 0.12 eV/Å. Atoms tagged 0 stayed where the potentials put them, and those tagged 2 moved as one body. The undoped stacks' and crystalline oxides' values were calculated beforehand in the DFT code, with the same PAW files. A threshold shift is the vacuum step of a blank, which is the same stack with a layer of HfO₂, less this stack's.", "check_against_measurements": "This method missed its check: for six elements, differences between mean shifts were 0.32 V off, where 0.25 was allowed and predicting no change gives 0.44. That supports a large change's direction, and not its size. The other quantities are unchecked.", "limits": "There is no silicon channel, gate metal or fixed charge, and the layer was put at the interface by hand. The potentials have no explicit long-range electrostatics. PET-MAD's energies favour large dipoles more than r²SCAN's do, so it probably exaggerates differences between layers. The slab's free faces can set its gap. The melt's height is fixed by an assumed volume for each oxide, which the added thickness mostly repeats.", "note": "This is one small glass. Its step scatters from glass to glass by 0.6 to 1.2 V, depending on the layer, so only the mean of many is a prediction. A state's shares are as the DFT code divides it among the atoms, and another division would give other shares.", "zero_of_the_shifts": "The blank only adds HfO₂ to HfO₂, which should shift nothing, yet its vacuum step lies 0.26 ± 0.05 V from that of the stack with no layer, for an unknown cause. So the zero of these shifts is unsure by about that much, and those from the blank were mostly more negative than the measured ones. This layer's mean shift is negative from the blank and positive from the stack with no layer, so the calculation doesn't show which way it moves a threshold.", "threshold_shift_of_all_cells_V": {"mean": -0.148, "standard_error": 0.067, "cells": 127, "mean_from_the_stack_with_no_layer": 0.116}, "r2SCAN": {"vacuum_step_hafnia_less_silica_eV": -1.842, "slab_gap_eV": 3.195, "highest_filled_state_shares": {"O": 0.94, "Si": 0.04, "Hf": 0.0, "Ta": 0.0, "Mg": 0.01}, "lowest_empty_state_shares": {"O": 0.37, "Si": 0.0, "Hf": 0.16, "Ta": 0.47, "Mg": 0.0}, "threshold_shift_V": 0.552, "largest_force_left_eV_per_angstrom": 0.36, "dopants": {"Mg": {"effective_coordination_number": 3.78, "oxygen_bond_angstrom": 1.977, "share_of_its_oxygens_on_Si": 0.29, "share_of_its_oxygens_on_Hf": 0.43}, "Ta": {"effective_coordination_number": 4.85, "oxygen_bond_angstrom": 1.921, "share_of_its_oxygens_on_Si": 0.27, "share_of_its_oxygens_on_Hf": 0.58}}, "Si_O_Si_bridges": 43, "oxygens_on_one_Si": 10, "O_O_bonds": 0}, "structure_from_the_learned_potentials": {"cell_angstrom": [10.5, 10.5, 29.0], "elements": "O O O Si O Si Si Si Si O O O Si O O Si O O Si O Si O O Si O Si O Si O Si O O O O O Si O O Si O Si O O O O O O Si O O O O O O O Si O Si Si Si Si O Si O O O O O Si O O O O Hf O Hf Hf O O O O O O O O O Hf Hf O O O Hf O Hf O O O O Hf O Hf O O O Hf O Hf Hf O O O O Hf Hf Hf O Hf Hf O Hf O O O Hf Hf Hf O O O Hf O Hf O O O O O O O O Hf O O O O O Ta Ta Ta O O O O O Ta Mg O Ta O O O O Mg Ta O O O O O", "tags": "1010011110010111110000110000100011111101010100100001000111101011010101002212212212222111212111222221221121112122122111121111221212211121211112221111111111111111111111111", "positions_angstrom": [[2.237, 4.254, 10.288], [8.64, 5.703, 7.393], [2.114, 9.779, 8.917], [5.654, 4.928, 6.584], [6.681, 10.021, 8.693], [6.175, 1.038, 8.933], [10.082, 3.743, 11.036], [1.256, 8.552, 11.792], [1.259, 4.589, 9.0], [6.353, 4.644, 8.03], [8.553, 8.902, 7.275], [0.678, 7.409, 12.788], [1.719, 0.686, 8.374], [8.314, 9.004, 12.782], [8.611, 3.31, 11.535], [9.06, 9.936, 11.624], [4.848, 1.209, 9.827], [0.696, 2.76, 11.734], [2.967, 1.622, 5.805], [2.766, 3.223, 5.494], [8.082, 9.222, 8.772], [2.188, 3.916, 7.863], [7.775, 7.721, 9.477], [2.068, 2.712, 10.846], [8.873, 7.211, 5.246], [7.969, 4.474, 8.24], [9.904, 9.843, 5.234], [2.728, 4.519, 6.448], [8.386, 0.855, 11.967], [0.227, 0.651, 5.775], [0.451, 7.987, 6.616], [4.494, 1.259, 5.312], [6.95, 6.543, 18.17], [8.982, 9.846, 9.972], [8.169, 5.047, 9.735], [2.696, 8.348, 9.286], [1.712, 1.658, 9.663], [5.913, 6.097, 10.66], [8.563, 2.838, 5.852], [5.61, 2.34, 14.723], [8.208, 5.837, 5.823], [7.375, 1.852, 9.687], [2.876, 1.287, 7.399], [6.102, 2.288, 11.895], [8.455, 3.114, 7.466], [5.592, 3.574, 5.718], [10.409, 5.257, 11.474], [9.53, 8.482, 6.062], [0.432, 0.506, 7.391], [6.58, 5.996, 5.775], [1.726, 0.815, 5.113], [1.551, 7.82, 10.355], [4.114, 5.325, 6.709], [0.811, 6.047, 8.402], [7.326, 1.817, 5.437], [7.422, 6.388, 10.367], [4.759, 0.021, 12.068], [4.758, 1.474, 11.419], [4.17, 9.014, 11.806], [1.43, 6.865, 7.15], [7.601, 2.087, 11.287], [1.761, 5.754, 5.999], [6.285, 1.144, 15.635], [10.396, 3.758, 9.41], [8.563, 4.352, 5.167], [2.623, 9.164, 12.344], [5.712, 1.647, 7.551], [4.034, 8.573, 10.185], [5.797, 2.002, 5.98], [9.272, 7.345, 14.639], [2.737, 7.598, 7.78], [9.898, 2.016, 5.471], [8.178, 3.064, 22.074], [9.652, 10.063, 23.458], [1.165, 3.9, 17.81], [9.654, 3.063, 23.458], [1.815, 8.313, 22.355], [4.292, 1.232, 19.685], [0.448, 4.811, 23.826], [2.928, 6.563, 22.07], [2.69, 4.073, 15.646], [5.649, 6.565, 21.876], [8.507, 1.314, 23.887], [3.256, 4.813, 23.884], [8.176, 6.566, 22.074], [1.905, 6.368, 18.513], [5.241, 3.092, 19.736], [0.211, 4.267, 15.882], [0.447, 8.314, 23.829], [1.225, 1.359, 20.245], [5.648, 10.064, 21.877], [5.342, 9.99, 19.782], [9.673, 7.081, 17.914], [0.3, 6.569, 19.766], [0.401, 3.062, 21.87], [5.696, 1.313, 23.833], [2.93, 3.064, 22.07], [8.507, 8.316, 23.887], [4.402, 3.062, 23.46], [4.025, 6.957, 17.342], [7.065, 1.315, 22.362], [3.254, 1.314, 23.884], [9.681, 8.334, 20.033], [1.731, 8.406, 20.142], [7.066, 4.814, 22.36], [4.355, 5.033, 19.377], [5.656, 6.497, 19.807], [0.475, 10.03, 19.634], [0.399, 10.062, 21.871], [9.571, 4.998, 19.735], [0.399, 6.564, 21.872], [8.508, 4.816, 23.886], [8.193, 8.471, 18.616], [7.063, 8.315, 22.364], [1.817, 4.812, 22.355], [9.155, 2.678, 18.89], [3.064, 4.872, 17.648], [3.432, 1.165, 17.656], [1.537, 4.799, 20.333], [4.399, 10.063, 23.461], [9.255, 10.356, 18.631], [6.625, 3.117, 18.311], [6.793, 4.797, 20.256], [8.087, 4.556, 18.46], [1.816, 1.314, 22.354], [9.652, 6.564, 23.458], [6.874, 8.268, 20.238], [5.696, 4.813, 23.831], [8.409, 8.734, 16.456], [4.399, 6.562, 23.461], [5.651, 3.063, 21.876], [7.764, 1.286, 18.357], [4.321, 8.064, 19.862], [2.673, 0.945, 15.691], [3.254, 8.313, 23.882], [3.709, 3.055, 18.203], [0.447, 1.314, 23.826], [6.76, 1.268, 20.201], [6.704, 9.914, 18.322], [8.987, 4.58, 16.734], [0.464, 3.236, 19.662], [2.927, 10.064, 22.071], [8.176, 10.064, 22.074], [5.695, 8.313, 23.836], [1.251, 0.794, 17.865], [0.228, 9.564, 15.329], [4.479, 3.864, 14.969], [2.9, 8.049, 18.434], [9.725, 6.231, 12.937], [0.152, 9.752, 11.839], [6.51, 7.324, 14.842], [7.675, 1.488, 16.382], [3.389, 2.312, 11.709], [3.746, 9.77, 18.238], [10.356, 7.816, 16.255], [5.8, 6.605, 16.481], [6.607, 10.262, 14.817], [0.901, 0.682, 16.016], [0.869, 6.309, 15.943], [5.167, 1.011, 16.797], [5.032, 8.057, 12.681], [5.104, 4.775, 16.443], [5.625, 6.32, 12.504], [7.672, 8.689, 14.607], [9.993, 4.79, 14.072], [8.083, 6.447, 11.968], [4.788, 4.962, 13.614], [1.253, 8.739, 17.599], [0.096, 2.246, 15.512]]}, "structure_after_r2SCAN": {"cell_angstrom": [10.5, 10.5, 29.0], "elements": "O O O Si O Si Si Si Si O O O Si O O Si O O Si O Si O O Si O Si O Si O Si O O O O O Si O O Si O Si O O O O O O Si O O O O O O O Si O Si Si Si Si O Si O O O O O Si O O O O Hf O Hf Hf O O O O O O O O O Hf Hf O O O Hf O Hf O O O O Hf O Hf O O O Hf O Hf Hf O O O O Hf Hf Hf O Hf Hf O Hf O O O Hf Hf Hf O O O Hf O Hf O O O O O O O O Hf O O O O O Ta Ta Ta O O O O O Ta Mg O Ta O O O O Mg Ta O O O O O", "tags": "1010011110010111110000110000100011111101010100100001000111101011010101002212212212222111212111222221221121112122122111121111221212211121211112221111111111111111111111111", "positions_angstrom": [[2.23, 4.289, 10.268], [8.64, 5.703, 7.393], [2.106, 9.779, 8.944], [5.654, 4.928, 6.584], [6.681, 10.021, 8.693], [6.181, 1.038, 8.926], [10.074, 3.761, 10.981], [1.292, 8.41, 11.837], [1.248, 4.591, 8.98], [6.353, 4.644, 8.03], [8.553, 8.902, 7.275], [0.622, 7.309, 12.809], [1.719, 0.686, 8.374], [8.141, 9.037, 12.539], [8.606, 3.327, 11.47], [9.113, 9.909, 11.555], [4.867, 1.217, 9.844], [0.712, 2.824, 11.723], [2.967, 1.622, 5.805], [2.766, 3.223, 5.494], [8.082, 9.222, 8.772], [2.188, 3.916, 7.863], [7.689, 7.733, 9.444], [2.079, 2.752, 10.823], [8.873, 7.211, 5.246], [7.969, 4.474, 8.24], [9.904, 9.843, 5.234], [2.728, 4.519, 6.448], [8.579, 0.89, 11.903], [0.227, 0.651, 5.775], [0.451, 7.987, 6.616], [4.494, 1.259, 5.312], [6.378, 6.33, 17.802], [9.058, 9.82, 9.912], [8.11, 5.058, 9.727], [2.692, 8.342, 9.28], [1.734, 1.656, 9.679], [5.784, 6.084, 10.609], [8.563, 2.838, 5.852], [5.002, 2.174, 14.36], [8.208, 5.837, 5.823], [7.398, 1.83, 9.671], [2.876, 1.287, 7.399], [6.173, 2.179, 11.914], [8.455, 3.114, 7.466], [5.592, 3.574, 5.718], [10.363, 5.312, 11.302], [9.53, 8.482, 6.062], [0.432, 0.506, 7.391], [6.58, 5.996, 5.775], [1.726, 0.815, 5.113], [1.586, 7.773, 10.36], [4.114, 5.325, 6.709], [0.811, 6.047, 8.402], [7.326, 1.817, 5.437], [7.293, 6.391, 10.294], [4.549, 0.073, 12.076], [4.758, 1.508, 11.425], [4.228, 9.019, 11.768], [1.43, 6.865, 7.15], [7.666, 2.051, 11.26], [1.761, 5.754, 5.999], [5.714, 0.973, 15.246], [10.396, 3.722, 9.358], [8.563, 4.352, 5.167], [2.738, 8.819, 12.442], [5.712, 1.647, 7.551], [4.045, 8.577, 10.181], [5.797, 2.002, 5.98], [8.77, 7.283, 14.275], [2.737, 7.598, 7.78], [9.898, 2.016, 5.471], [7.541, 2.88, 21.68], [9.015, 9.879, 23.065], [0.599, 3.737, 17.461], [9.017, 2.879, 23.065], [1.178, 8.129, 21.962], [3.682, 1.037, 19.292], [-0.189, 4.627, 23.432], [2.291, 6.378, 21.677], [2.067, 3.992, 15.27], [5.012, 6.38, 21.483], [7.87, 1.13, 23.493], [2.619, 4.629, 23.491], [7.539, 6.382, 21.681], [1.329, 6.195, 18.114], [4.645, 2.894, 19.346], [-0.342, 4.144, 15.604], [-0.19, 8.129, 23.435], [0.603, 1.161, 19.823], [5.011, 9.879, 21.484], [4.749, 9.818, 19.394], [9.064, 6.922, 17.556], [-0.304, 6.388, 19.362], [-0.236, 2.878, 21.477], [5.059, 1.128, 23.44], [2.293, 2.879, 21.676], [7.87, 8.131, 23.494], [3.765, 2.878, 23.067], [3.568, 6.756, 17.16], [6.428, 1.13, 21.969], [2.618, 1.13, 23.49], [9.068, 8.163, 19.656], [1.131, 8.195, 19.811], [6.43, 4.63, 21.967], [3.736, 4.81, 19.063], [5.025, 6.314, 19.393], [-0.14, 9.819, 19.197], [-0.238, 9.878, 21.478], [8.967, 4.819, 19.357], [-0.238, 6.379, 21.478], [7.871, 4.632, 23.492], [7.582, 8.291, 18.225], [6.426, 8.13, 21.97], [1.18, 4.627, 21.962], [8.554, 2.492, 18.487], [2.524, 4.697, 17.295], [2.874, 0.975, 17.245], [0.92, 4.621, 19.939], [3.762, 9.878, 23.068], [8.65, 10.177, 18.226], [6.022, 2.938, 17.92], [6.173, 4.63, 19.867], [7.489, 4.373, 18.089], [1.179, 1.129, 21.961], [9.015, 6.379, 23.064], [6.253, 8.073, 19.834], [5.06, 4.628, 23.437], [7.774, 8.542, 16.026], [3.763, 6.378, 23.067], [5.014, 2.878, 21.483], [7.159, 1.107, 17.936], [3.696, 7.913, 19.587], [2.178, 0.947, 15.247], [2.617, 8.129, 23.489], [3.13, 2.859, 17.798], [-0.19, 1.13, 23.432], [6.146, 1.089, 19.802], [6.107, 9.734, 17.939], [8.395, 4.44, 16.374], [-0.149, 3.045, 19.278], [2.29, 9.879, 21.678], [7.539, 9.88, 21.681], [5.058, 8.129, 23.442], [0.704, 0.679, 17.375], [-0.209, 9.433, 15.042], [3.834, 3.705, 14.544], [2.321, 7.871, 18.163], [9.581, 6.193, 12.785], [0.201, 9.642, 11.845], [6.114, 6.878, 14.473], [7.111, 1.345, 15.968], [3.412, 2.403, 11.71], [3.167, 9.565, 17.832], [9.744, 7.74, 15.922], [5.264, 6.355, 16.119], [6.028, 10.05, 14.483], [0.395, 0.643, 15.536], [0.262, 6.232, 15.613], [4.636, 0.815, 16.443], [5.429, 8.233, 12.509], [4.469, 4.56, 16.056], [5.411, 6.252, 12.465], [7.028, 8.474, 14.079], [9.616, 4.64, 13.744], [7.966, 6.466, 11.845], [4.24, 4.916, 13.304], [0.614, 8.603, 17.418], [-0.504, 2.176, 15.111]]}, "run_times": ["melt and quench of 2 cells with the learned potential PET-MAD, 64 runs (169 atoms): 2,224 to 4,476 s each on 4 vCPUs (AMD EPYC, Intel Xeon).", "r²SCAN relaxation, 128 runs (169 atoms): 119 to 1,225 s each on 16 vCPUs (AMD EPYC, Intel Xeon).", "HSE06 single point, 4 runs (169 atoms): 440 to 830 s each on 16 vCPUs (AMD EPYC, Intel Xeon)."]}